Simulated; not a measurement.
{"formula": "Na3In2(PO4)3", "space_group": "C2/c", "property": "electronic permittivity and Born charges", "method": {"name": "HSE06 perturbation theory, with the ions held, on the structure from r²SCAN", "program": "dft", "known_error": "In our tests of HSE06 on 19 crystals without moments, the electronic permittivity was typically 2% from the measured one, and at worst 35% too low."}, "notes": ["The indices and the reflectance, at normal incidence, hold well below the gap and above the vibrations, and the polarisability is by Clausius and Mossotti's relation. A single permittivity is a mean over directions, and the single index and the reflectance follow from the mean electronic permittivity. The principal indices are listed lowest first, and the birefringence is their spread.", "Tensors have x along a and y in the plane of a and b, and a Born tensor is that of the atom at its site's listed position, with a row for each direction of the field. An element's sites are numbered in the structure's order.", "The structure's stability wasn't tested in HSE06.", "The remaining notes are on the crystal's structure and ground state.", "The gap in r²SCAN is typically 20 to 30% too narrow, by our tests."], "caution": "The crystal's structure or ground state is in some doubt; see the notes after the results.", "structure": {"cell": {"a": 12.454, "b": 12.787, "c": 6.605, "beta": 114.15}, "sites": [["Na", "4a", 0, 0, 0], ["Na", "4e", 0, 0.2241, 0.25], ["Na", "4e", 0, 0.5171, 0.25], ["In", "8f", 0.2276, 0.3439, 0.1561], ["P", "4e", 0, 0.7738, 0.25], ["P", "8f", 0.2388, 0.3982, 0.634], ["O", "8f", 0.051, 0.2971, 0.9561], ["O", "8f", 0.0889, 0.1518, 0.7162], ["O", "8f", 0.1365, 0.0764, 0.3316], ["O", "8f", 0.1648, 0.4983, 0.6224], ["O", "8f", 0.1708, 0.3368, 0.4171], ["O", "8f", 0.2377, 0.3291, 0.8288]], "relaxed_in": "r²SCAN", "starting_structure": "a calculated one from the Materials Project"}, "values": {"electronic_permittivity": 2.68, "refractive_index": 1.64, "principal_refractive_indices": [1.624, 1.641, 1.645], "birefringence": 0.021, "reflectance_below_the_gap": 0.058, "electronic_polarisability_Å3_per_formula_unit": 20.6, "electronic_permittivity_tensor": [[2.66, 0, -0.03], [0, 2.69, 0], [-0.03, 0, 2.69]], "born_charges_e": [{"site": "Na1", "mean": 1.16, "tensor": [[1.18, 0.01, 0.05], [-0.02, 1.2, -0.05], [0.06, -0.05, 1.11]]}, {"site": "Na2", "mean": 1.15, "tensor": [[1.25, 0, 0.02], [0, 1.01, 0], [0.02, 0, 1.19]]}, {"site": "Na3", "mean": 1.17, "tensor": [[1.31, 0, 0.13], [0, 1.12, 0], [0.08, 0, 1.07]]}, {"site": "In", "mean": 3.42, "tensor": [[3.27, 0.11, -0.06], [-0.31, 3.48, 0.05], [-0.13, 0.03, 3.53]]}, {"site": "P1", "mean": 3.53, "tensor": [[3.93, 0, 0.46], [0, 3.28, 0], [0.23, 0, 3.39]]}, {"site": "P2", "mean": 3.42, "tensor": [[2.83, 0.1, -0.53], [-0.21, 3.76, -0.34], [-0.17, -0.06, 3.66]]}, {"site": "O1", "mean": -1.73, "tensor": [[-1.54, -0.32, -0.57], [-0.15, -1.52, -0.57], [-0.35, -0.64, -2.14]]}, {"site": "O2", "mean": -1.74, "tensor": [[-2.52, 0.72, -0.07], [0.52, -1.52, -0.1], [-0.24, 0.02, -1.19]]}, {"site": "O3", "mean": -1.5, "tensor": [[-1.9, -0.18, -0.06], [-0.13, -1.32, -0.01], [-0.07, -0.02, -1.28]]}, {"site": "O4", "mean": -1.75, "tensor": [[-1.38, 0.33, 0.04], [0.47, -2.65, 0.06], [0.03, -0.03, -1.21]]}, {"site": "O5", "mean": -1.73, "tensor": [[-1.23, -0.01, 0.34], [-0.01, -1.5, -0.45], [0.19, -0.54, -2.45]]}, {"site": "O6", "mean": -1.9, "tensor": [[-1.37, -0.33, 0.59], [-0.2, -2.03, 0.71], [0.55, 0.67, -2.3]]}]}, "ground_state": {"method": "r²SCAN", "program": "dft", "energy_above_hull_meV_per_atom": 0, "magnetic_order": "none"}, "notes_on_the_results": {"notes": ["The remaining notes are on the crystal's structure and ground state.", "Learned potentials relaxed some other structures of this formula and put them higher, and DFT didn't calculate them, so one may still be lower."]}, "run_times": {"this_property": ["HSE06 single point (40 atoms, 12 k-points): 38 s on 16 vCPUs (Intel Xeon).", "HSE06 DFPT permittivity and Born charges with their ground state (40 atoms, 12 k-points, further k-points of its own for the field's response): 2.8 min on 32 vCPUs (Intel Xeon).", "Together these used 98 vCPU-minutes."]}}